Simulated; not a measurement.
{"what": "The passage of one Pb atom through monolayer 1H-NbS₂ with two S vacancies, one in each face and as close as they can be.", "series": ["Metals through monolayer 1H-NbS₂ with two S vacancies, one in each face and as close as they can be (the metal changes)", "Pb through openings in monolayer 1H-NbS₂ (the opening changes)", "Pb through sheets with two chalcogen vacancies, one in each face and as close as they can be (the sheet changes)"], "method": "Plane-wave PAW DFT in our DFT code, with a smooth cutoff about 330 eV, Gaussian smearing of 0.1 eV, a dipole correction and a search for lower electronic states at each minimum and top. Structures, and every value that names no other method, are from rev-vdW-DF2 on a shifted 2×2 k-mesh, at its own lattice constant. The values of r²SCAN+rVV10, RPBE are single points at those structures, and not their own minima or saddles. RPBE has no dispersion. In our tests r²SCAN+rVV10 made cells of this sheet magnetic with no guest, which is probably false and makes that method's values noisy. Each value under energies includes the change that rev-vdW-DF2 gave on a shifted 4×4 k-mesh. The periodic cell is neutral, with one guest, and the sheet free-standing, with no substrate, metal film or field. Energies are static, with no zero-point or thermal terms, and with collinear spin and no spin–orbit coupling.", "search": "The learned potential PET-MAD-S 1.6 proposed the structures: it dropped the atom on up to ten spots of each face (or of one, where they're alike) and put it at 16 random places in the sheet, all within 2.5 Å of the defect's middle, and relaxed 15 ways through, of which 3 had their minima relaxed in DFT. The minima and tops given here were then relaxed in rev-vdW-DF2, with every atom free and the cell fixed, the tops by a climbing elastic band. The atom was also dropped into the widest channel in rev-vdW-DF2 itself. The path is the lowest over all those hops, which may be joined through copies by symmetry. Hops that looked far lower than the highest weren't climbed. No path was tried on which the atom stays behind in place of one of the sheet's, so a lower route may exist.", "lab_check": "The barriers are unchecked, as we found no measured one for a metal's passage through a known opening. Against related measurements, mostly on supported sheets or bulk crystals, r²SCAN+rVV10 missed two of our marks. Taking a top under the free atom's energy plus 0.3 eV as passable, it gave 4 of 5 reported outcomes (3 of them inferred with DFT's help), but not the only one that was blocked, Au at bilayer silica. For K on graphene it gave a binding 46% (0.46 eV) stronger, and a height just over 7% lower, than those on graphite, against marks of 25% and 7%. It met our marks on 6 bond lengths in graphene's holes (1.2% off on average; 4 are EXAFS fits of N-doped carbon powders) and on adatoms' sites and magnetism (5 of 6 right, but not Co's site).", "known_errors": "The search can miss a lower path or minimum. A second one, with other random starts and twice the effort, moved 5 of 58 random cases' barriers by over 0.1 eV: one down by 0.4 eV (53%), and four up by 8 to 14%. Another learned potential led DFT to a barrier over 0.1 eV lower in 2 of 27 (by 4 to 5%), and to such a deeper minimum in 1 of 28 (by 7% of its binding). Cells about twice as large moved 10 barriers by 0.05 eV on average (1.5% of their mean, but 45% of the smallest), and their binding energies by up to 7%, though the cases that depend most on the k-mesh weren't among them. In 4 cases VASP, on the same structures, differed by up to 0.02 eV in the barrier (at most 8%) and up to 0.13 eV in the binding energy (29% of that one).", "definitions": "A minimum counts if the guest has pulled none of the sheet's atoms from its place and lies within 3.3 Å of the defect's axis, or else only where no other was found. A landing is the lowest such one that an atom dropped from that side relaxed into, which can lie within the sheet, or at which the proposed paths stopped at over 2.1 Å from the middle on that side, if the way from there has the same top. A barrier is the path's top over that landing, so it leaves out the energy to get away again afterwards. The binding energy is the free atom's and the empty sheet's, less that of the deepest minimum that counts, which needn't lie on the path. A height is over the sheet's middle plane, as that lies about the atom. The solid metal is fcc Pb.", "empty_sheet": {"cell": "Nb16S30", "unstrained_lattice_constant_A": 3.332, "faces_are_alike": true, "widest_straight_channel_radius_to_the_nuclei_A": 1.89, "cell_moment_muB": {"rev-vdW-DF2": 0.0, "r²SCAN+rVV10": 1.86, "RPBE": 0.59}, "work_function_of_the_upper_face_eV": 6.1, "about": "This is the lowest form that was found from starts near the plain cut. One whose atoms have hopped to other sites could be lower.", "largest_move_as_the_opening_relaxed_A": 0.08}, "free_atom_moment_muB": {"rev-vdW-DF2": 2.0, "r²SCAN+rVV10": 2.0, "RPBE": 2.0}, "energies": {"barrier_from_above_eV": {"rev-vdW-DF2": 2.47, "r²SCAN+rVV10": 2.56, "RPBE": 2.56}, "binding_energy_eV": {"rev-vdW-DF2": 4.04, "r²SCAN+rVV10": 3.98, "RPBE": 3.25}, "top_over_the_free_atom_eV": {"rev-vdW-DF2": -1.58, "r²SCAN+rVV10": -1.42, "RPBE": -0.69}, "deepest_minimum_over_the_solid_metal_eV": {"rev-vdW-DF2": -0.89}, "top_over_the_solid_metal_eV": {"rev-vdW-DF2": 1.57}, "deepest_minimum_over_an_adatom_on_the_perfect_sheet_eV": {"rev-vdW-DF2": 0.1, "r²SCAN+rVV10": -0.28, "RPBE": 0.09}, "top_over_an_adatom_on_the_perfect_sheet_eV": {"rev-vdW-DF2": 2.56, "r²SCAN+rVV10": 2.28, "RPBE": 2.65}}, "agreement": {"barrier_from_above": "The 3 functionals span 0.09 eV (4% of rev-vdW-DF2's value), and agree on the sign.", "binding_energy": "The 3 functionals span 0.79 eV (20% of rev-vdW-DF2's value), and agree on the sign.", "top_over_the_free_atom": "The 3 functionals span 0.89 eV (56% of rev-vdW-DF2's value), and agree on the sign."}, "rates": {"about": "log₁₀ of the passages a second of an atom at the upper landing, by Arrhenius's law with an assumed, and not calculated, attempt frequency of 10¹³ per second. It leaves out getting away on the far side, and the atom's leaving by easier ways.", "at_100_C": {"rev-vdW-DF2": -20.4, "r²SCAN+rVV10": -21.6, "RPBE": -21.6, "spread_in_decades": 1.2}, "at_400_C": {"rev-vdW-DF2": -5.5, "r²SCAN+rVV10": -6.2, "RPBE": -6.2, "spread_in_decades": 0.7}}, "landing_from_above": {"height_A": 2.72, "nearest_neighbours_A": {"S": [2.92, 2.94], "Nb": [3.11]}, "guest_hirshfeld_moment_muB": 0.0, "guest_bader_charge_e": 0.62, "largest_move_of_a_sheet_atom_A": 0.19, "cell_moment_muB": {"rev-vdW-DF2": 0.0, "r²SCAN+rVV10": 3.73, "RPBE": 1.21}, "work_function_of_the_upper_face_eV": 5.69}, "top_of_the_path": {"height_A": 0.17, "nearest_neighbours_A": {"Nb": [2.77, 2.79, 3.09, 3.14]}, "guest_hirshfeld_moment_muB": 0.0, "guest_bader_charge_e": 0.09, "sheet_bonds_opened": ["Nb–S from 2.43 to 3.59 Å", "Nb–S from 2.54 to 4.55 Å"], "sheet_bonds_made": ["Nb–S from 4.16 to 2.42 Å"], "largest_move_of_a_sheet_atom_A": 2.05, "cell_moment_muB": {"rev-vdW-DF2": 0.0, "r²SCAN+rVV10": 0.02, "RPBE": 0.0}, "work_function_of_the_upper_face_eV": 5.79, "energy_of_bending_the_sheet_alone_eV": 2.51}, "lower_minimum_with_an_atom_of_the_sheet_out_of_its_place": {"under_the_deepest_that_counts_eV": 0.53, "height_A": -2.73, "from_the_axis_A": 0.64, "nearest_neighbours_A": {"S": [2.84, 2.91], "Nb": [3.11]}, "sheet_bonds_opened": ["Nb–S from 2.49 to 4.34 Å", "Nb–S from 2.54 to 5.66 Å"], "sheet_bonds_made": ["Nb–S from 5.22 to 2.45 Å", "Nb–S from 4.09 to 2.48 Å"]}, "path": {"about": "From above to below, in rev-vdW-DF2, without the finer mesh. Energies count from the landing from above, and the images' include the smearing's entropy.", "steps": [{"minimum_eV": 0.0, "height_A": 2.72, "nearest_neighbours_A": {"S": [2.92, 2.94], "Nb": [3.11]}}, {"hop": "climbed", "top_eV": 2.53, "images_height_A": [2.72, 2.75, 2.6, 2.27, 1.0, 0.17, -1.01, -2.36, -2.47], "images_eV": [0.02, 0.17, 1.71, 1.79, 2.54, 2.56, 2.38, 1.78, 2.06], "images_cell_moment_muB": [0, 0, 0, 0, 0, 0, 0, 0, 0], "its_dips_relaxed": [{"minimum_eV": -0.53, "height_A": -2.73, "nearest_neighbours_A": {"S": [2.84, 2.91], "Nb": [3.11]}}]}, {"minimum_eV": 2.05, "height_A": -2.47, "nearest_neighbours_A": {"S": [2.8], "Nb": [3.22]}}, {"hop": "climbed", "top_eV": 2.06, "images_height_A": [-2.47, -2.4, -2.39, -2.73, -2.71, -2.72], "images_eV": [2.06, 2.07, 1.5, -0.51, 0.54, 0.02], "images_cell_moment_muB": [0, 0, 0, 0, 0, 0], "its_dips_relaxed": [{"minimum_eV": -0.53, "height_A": -2.73, "nearest_neighbours_A": {"S": [2.85, 2.9], "Nb": [3.1]}}]}, {"minimum_eV": 0.0, "height_A": -2.72, "nearest_neighbours_A": {"S": [2.92, 2.94], "Nb": [3.11]}}], "crosses_this_far_from_the_axis_A": 1.0, "higher_paths_tops_eV": [2.72, 2.72]}, "structures": {"about": "Cartesian positions in Å, from rev-vdW-DF2, of the guest and of 24 of the sheet's atoms about its way.", "cell": [[13.329, 0.0, 0.0], [-6.664, 11.543, 0.0], [0.0, 0.0, 17.0]], "empty": ["Nb -1.64 0.95 0.00", "Nb -3.34 3.89 0.00", "S -1.66 2.81 1.55", "S -1.66 2.81 -1.55", "Nb 0.00 -1.89 0.00", "S 1.60 -2.84 1.55", "S 1.60 -2.84 -1.55", "Nb 1.64 0.94 0.00", "S 3.26 0.03 1.55", "S 3.26 0.03 -1.55", "Nb -0.01 3.82 0.00", "S 1.65 2.81 1.55", "S 1.65 2.81 -1.55", "S 0.00 5.76 -1.56", "Nb 3.32 -1.92 0.00", "Nb 5.05 0.94 0.00", "Nb 3.34 3.89 0.00", "S 4.98 2.88 1.55", "S 4.98 2.88 -1.55", "S -3.26 0.03 1.55", "S -3.26 0.03 -1.55", "Nb -3.31 -1.91 0.00", "S -1.61 -2.84 1.55", "S -1.61 -2.84 -1.55"], "landing_from_above": ["Pb 0.50 0.31 2.66", "Nb -1.57 0.91 -0.05", "Nb -3.31 3.87 0.03", "S -1.59 2.77 1.56", "S -1.66 2.81 -1.57", "Nb 0.00 -1.82 -0.05", "S 1.60 -2.77 1.56", "S 1.60 -2.85 -1.57", "Nb 1.60 0.92 -0.19", "S 3.18 0.00 1.51", "S 3.32 0.01 -1.61", "Nb -0.02 3.82 -0.04", "S 1.60 2.76 1.51", "S 1.67 2.87 -1.61", "S 0.00 5.78 -1.56", "Nb 3.30 -1.93 -0.03", "Nb 5.00 0.96 0.01", "Nb 3.33 3.86 0.01", "S 4.97 2.87 1.59", "S 5.00 2.89 -1.53", "S -3.21 0.02 1.55", "S -3.27 0.02 -1.55", "Nb -3.32 -1.92 0.01", "S -1.59 -2.79 1.55", "S -1.61 -2.84 -1.55"], "top_of_the_path": ["Pb 0.64 0.80 0.41", "Nb -2.04 1.16 -0.26", "Nb -3.40 3.85 -0.07", "S -1.78 2.91 1.52", "S -1.71 3.01 -1.73", "Nb -0.15 -2.17 0.06", "S 1.45 -2.98 1.77", "S 1.70 -2.68 -1.38", "Nb 3.28 1.03 1.22", "S 3.24 -0.66 2.69", "S 3.46 -0.05 -0.93", "Nb -0.04 3.83 0.01", "S 1.78 2.99 1.73", "S 1.60 2.69 -1.49", "S -0.06 5.75 -1.54", "Nb 3.31 -2.05 0.49", "Nb 5.43 1.23 -0.83", "Nb 3.23 3.97 -0.17", "S 4.97 2.77 1.22", "S 4.94 3.21 -1.96", "S -3.38 0.03 1.44", "S -3.36 -0.06 -1.80", "Nb -3.40 -1.92 -0.08", "S -1.80 -2.88 1.62", "S -1.67 -2.85 -1.64"]}, "run_times": ["relaxation with rev-vdW-DF2 in our DFT code (3 atoms): 11 s on 8 vCPUs (AMD EPYC).", "starting structures, relaxed by the learned potential PET-MAD-S 1.6 (46 atoms): 42 s on 4 vCPUs (AMD EPYC).", "rev-vdW-DF2 relaxations in our DFT code, with searches for lower electronic states, 22 runs (46 to 47 atoms): 75 to 445 s each on 16 vCPUs (AMD EPYC, AMD EPYC 9755, Intel Xeon).", "a search for resting places and paths, by the learned potential PET-MAD-S 1.6 (47 atoms): 406 s on 8 vCPUs (Intel Xeon).", "rev-vdW-DF2 climbing elastic band in our DFT code, with a search for lower electronic states at its top, 4 runs (47 atoms): 281 to 1,031 s each on 16 vCPUs (AMD EPYC, Intel Xeon).", "single points in our DFT code, with searches for lower electronic states, by rev-vdW-DF2, r²SCAN+rVV10, RPBE, 4 runs (1 to 47 atoms): 128 to 2,075 s each on 16 vCPUs (AMD EPYC, Intel Xeon).", "single points in our DFT code, with searches for lower electronic states, by rev-vdW-DF2 (46 atoms): 92 s on 16 vCPUs (AMD EPYC 9755).", "rev-vdW-DF2 relaxation of the solid metal in our DFT code (1 atoms): 15 s on 8 vCPUs (AMD EPYC)."]}